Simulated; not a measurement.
{"formula": "CaMg9Ga3", "space_group": "C2/m", "property": "plasma frequency and Fermi velocity", "method": {"name": "r²SCAN", "program": "The DFT code and BoltzTraP2 26.3.1", "known_error": "In our tests on 28 metals, its plasma frequencies missed the measured ones by 13% in the median and were mostly too high, most of all in the magnets Fe and FeSn, at 1.7 and 2.6 times the measured."}, "notes": ["BoltzTraP2 interpolated the bands from 4599 irreducible k-points. The sums over the Fermi surface are at 300 K, without spin–orbit coupling. The plasma frequency is Drude's, unscreened. All electrons are taken to have one mean free path λ, which isn't calculated. Correlations that make electrons heavier are left out."], "structure": {"cell": {"a": 5.679, "b": 14.098, "c": 7.533, "beta": 110.98}, "sites": [["Ca", "2a", 0, 0, 0], ["Mg", "2c", 0, 0, 0.5], ["Mg", "8j", 0.1003, 0.3905, 0.2119], ["Mg", "8j", 0.1686, 0.1782, 0.3448], ["Ga", "2d", 0, 0.5, 0.5], ["Ga", "4e", 0.25, 0.25, 0]], "relaxed_in": "r²SCAN", "starting_structure": "a calculated one from the Alexandria database"}, "values": {"plasma_frequency_eV": 5.16, "rms_fermi_velocity_1e5_m_per_s": 7.47, "resistivity_times_mean_free_path_1e-16_ohm_m2": 15.1, "lowest_plasma_frequency_eV": 4.58, "highest_plasma_frequency_eV": 6.15, "resistivity_times_mean_free_path_along_best_axis_1e-16_ohm_m2": 12.0, "resistivity_times_mean_free_path_along_worst_axis_1e-16_ohm_m2": 17.7}, "ground_state": {"method": "r²SCAN", "program": "dft", "energy_above_hull_meV_per_atom": 44, "magnetic_order": "none"}, "notes_on_the_results": {"notes": ["The plasma frequency is 6.15 eV at 2° from a, 4.61 at 2° from the normal to the ab plane and 4.58 along b, with a root mean square of 5.16. On their own k-mesh, these sums have 0.40 states per eV and atom at the Fermi level.", "The resistivity times λ is 12.0 × 10⁻¹⁶ Ω m² at 2° from a, 17.0 at 2° from the normal to the ab plane and 17.7 along b, with a harmonic mean of 15.1."]}, "run_times": {"this_property": ["r²SCAN single point with band energies, 10 runs (13 atoms, 192 k-points): from 16 s (bands at 97 k-points) to 84 s (bands at 2,300 k-points) on 16 vCPUs (AMD EPYC), summing to 5.8 min.", "BoltzTraP2, band interpolation and Boltzmann transport, 4 runs (13 atoms): from 5 s (7 bands, 97 irreducible k-points) to 17 s (7 bands, 1,646 irreducible k-points) on 4 vCPUs (AMD EPYC), summing to 36 s.", "BoltzTraP2, band interpolation and Boltzmann transport (13 atoms, 7 bands, 4,599 irreducible k-points): 43 s on 32 vCPUs (AMD EPYC).", "Together these used 2.0 vCPU-hours."]}}